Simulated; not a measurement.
{"formula": "CH8N3O4PS", "space_group": "C2/c", "property": "effective masses", "method": {"name": "r²SCAN+rVV10 without spin–orbit coupling or phonons, as the bare bands' conductivity masses, averaged over each edge's carriers at 300 K", "program": "The DFT code and BoltzTraP2 26.3.1"}, "notes": ["A carrier's mass is the harmonic mean over directions.", "The distance to the next band is the least at one k-point, among the states within 0.1 eV of the edge.", "Values are capped at 50 mₑ. A heavier mass is only rough, and the interpolation's noise can make it far too light.", "Coordinates of k are in the reciprocal axes of the conventional cell.", "The remaining notes are on the crystal's structure and ground state.", "In a crystal of molecules, the gap in r²SCAN+rVV10 was typically 35 to 45% narrower than by G₀W₀ in our tests."], "caution": "Some of these results are doubtful; see the notes after them.", "structure": {"cell": {"a": 19.46, "b": 8.881, "c": 8.237, "beta": 106.86}, "sites": [["C", "8f", 0.2337, 0.0735, 0.0847], ["H", "8f", 0.0576, 0.5105, 0.6143], ["H", "8f", 0.067, 0.2858, 0.2762], ["H", "8f", 0.0792, 0.1078, 0.827], ["H", "8f", 0.0777, 0.0079, 1.008], ["H", "8f", 0.114, 0.1817, 0.0259], ["H", "8f", 0.1592, 0.4561, 0.8296], ["H", "8f", 0.1767, 0.0608, 0.3829], ["H", "8f", 0.2027, 0.4315, 0.505], ["P", "8f", 0.0421, 0.2765, 0.522], ["O", "8f", 0.0337, 0.3215, 0.0802], ["O", "8f", 0.0481, 0.131, 0.6188], ["O", "8f", 0.075, 0.4056, 0.6529], ["O", "8f", 0.0907, 0.2629, 0.3991], ["N", "8f", 0.1067, 0.0833, 0.9548], ["N", "8f", 0.1748, 0.0247, 0.9651], ["N", "8f", 0.2049, 0.4905, 0.9164], ["S", "8f", 0.2282, 0.2105, 0.224]], "relaxed_in": "r²SCAN+rVV10", "starting_structure": "a measured one from the Crystallography Open Database"}, "values": {"electron_mass_mₑ": 1.7, "electron_masses_by_direction_mₑ": {"along c": 1.1, "along b": 1.1, "normal to the bc plane": "over 50"}, "electron_density_of_states_mass_mₑ": 2.6, "effective_density_of_conduction_states_at_300_K_per_cm3": 1e+20, "conduction_bottom_at": "zone-boundary point k = (1, 0, 0)", "distance_to_the_next_conduction_band_eV": 0.41, "hole_mass_mₑ": 5.9, "hole_masses_by_direction_mₑ": {"along c": 3.4, "along b": 4.8, "normal to the bc plane": "over 50"}, "hole_density_of_states_mass_mₑ": 6.3, "effective_density_of_valence_states_at_300_K_per_cm3": 4e+20, "valence_top_at": "Γ", "distance_to_the_next_valence_band_eV": 0.0}, "ground_state": {"method": "r²SCAN+rVV10", "program": "dft", "energy_above_hull_meV_per_atom": 113, "magnetic_order": "none"}, "notes_on_the_results": {"notes": ["Electrons, whose edge lies at the zone-boundary point k = (1, 0, 0): 1.11 mₑ along c, 1.14 along b and 180 normal to the bc plane, with a harmonic mean of 1.68. Their density-of-states mass, with all bands and valleys, is 2.57 mₑ. At the edge's own wavevector, the next band lies 0.55 eV higher. Among the states within 0.1 eV of the edge, that vertical distance falls to about 0.41 eV.", "The valence band comes within 0.02 eV of its top at the zone-boundary point k = (1, 0, 0) too.", "Holes, whose edge lies at Γ: 3.38 mₑ along c, 4.83 along b and 160 normal to the bc plane, with a harmonic mean of 5.90. Their band comes within 0.02 eV of that edge at the zone-boundary point k = (1, 0, 0), where the gap counts as direct. Their density-of-states mass, with all bands and valleys, is 6.28 mₑ. At the edge's own wavevector, the next band lies 0.07 eV lower. Among the states within 0.1 eV of the edge, that vertical distance falls to zero."], "on_the_method": {"known_error": "We have no test on crystals of molecules or on bands as narrow as its holes', whose masses depend strongly on the functional, and whose real carriers often hop as small polarons."}}, "run_times": {"this_property": ["r²SCAN+rVV10 single point with band energies, 5 runs (72 atoms, 16 k-points): from 29 s (bands at 25 k-points) to 2.3 min (bands at 320 k-points) on 16 vCPUs, summing to 6.8 min.", "BoltzTraP2, band interpolation and Boltzmann transport (72 atoms, 9 bands, 437 irreducible k-points): 4 s on 4 vCPUs (AMD EPYC).", "Together these used 1.8 vCPU-hours."]}}